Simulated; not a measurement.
{"formula": "MgTi2Pd3", "space_group": "P4/mmm", "property": "plasma frequency and Fermi velocity", "method": {"name": "r²SCAN", "program": "The DFT code and BoltzTraP2 26.3.1", "known_error": "In our tests on 28 metals, its plasma frequencies missed the measured ones by 13% in the median and were mostly too high, most of all in the magnets Fe and FeSn, at 1.7 and 2.6 times the measured."}, "notes": ["BoltzTraP2 interpolated the bands from 1863 irreducible k-points. The sums over the Fermi surface are at 300 K, without spin–orbit coupling. The plasma frequency is Drude's, unscreened. All electrons are taken to have one mean free path λ, which isn't calculated. Correlations that make electrons heavier are left out.", "These are the figures of the magnetic order that is given, and can change much with that order.", "The remaining notes are on the crystal's structure and ground state.", "r²SCAN can give a metal moments that are too large, or that the real one lacks, and can choose the wrong order."], "caution": "The crystal's structure or ground state is in some doubt; see the notes after the results.", "structure": {"cell": {"a": 2.896, "c": 11.119}, "sites": [["Mg", "1a", 0, 0, 0], ["Ti", "2g", 0, 0, 0.3311], ["Pd", "1d", 0.5, 0.5, 0.5], ["Pd", "2h", 0.5, 0.5, 0.1672]], "relaxed_in": "r²SCAN", "starting_structure": "a calculated one from the Alexandria database"}, "values": {"plasma_frequency_eV": 3.95, "rms_fermi_velocity_1e5_m_per_s": 3.61, "resistivity_times_mean_free_path_1e-16_ohm_m2": 12.4, "lowest_plasma_frequency_eV": 3.92, "highest_plasma_frequency_eV": 4.01, "resistivity_times_mean_free_path_along_best_axis_1e-16_ohm_m2": 11.9, "resistivity_times_mean_free_path_along_worst_axis_1e-16_ohm_m2": 13.5}, "ground_state": {"method": "r²SCAN", "program": "dft", "energy_above_hull_meV_per_atom": 12, "magnetic_order": "antiferromagnetic", "kind_of_order_is_decided_in_this_method": false}, "notes_on_the_results": {"notes": ["The plasma frequency is 3.92 eV in the ab plane and 4.01 along c, with a root mean square of 3.95. On their own k-mesh, these sums have 0.71 states per eV and atom at the Fermi level.", "The resistivity times λ is 11.9 × 10⁻¹⁶ Ω m² in the ab plane and 13.5 along c, with a harmonic mean of 12.4.", "The remaining notes are on the crystal's structure and ground state.", "The magnetic order is undecided, since the lowest states are too close to rank with confidence."]}, "run_times": {"this_property": ["r²SCAN single point with band energies, 14 runs (12 atoms, 576 k-points, spin-polarised): from 28 s to 85 s (both of those: bands at 373 k-points) on 16 vCPUs, summing to 11 min.", "BoltzTraP2, band interpolation and Boltzmann transport, 5 runs (12 atoms, 24 bands): from 8 s (63 irreducible k-points) to 36 s (1,863 irreducible k-points) on 4 vCPUs (Intel Xeon), summing to 82 s.", "Together these used 3.0 vCPU-hours."]}}